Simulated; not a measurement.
{"formula": "SrRhCuSb2", "space_group": "P4/nmm", "property": "optical response and colour of a metal", "method": {"name": "r²SCAN", "program": "dft", "known_error": "In our tests on 21 metals, its reflectance near 633 nm missed the measured one by 4 percentage points in the median, but by 19 to 28 in copper, TiN and AuAl₂, and in an earlier test by 38 in VN."}, "notes": ["The spectrum is that of independent particles, without local fields or spin–orbit coupling. The free electrons' damping isn't calculated, but taken as 0.1 eV. The transitions between bands are smeared by 0.1 eV, and their lifetimes, which would smooth peaks and dips, are left out.", "A reflectance is a flat surface's at normal incidence, and the colour is that of its mirror reflection in daylight. They and ε are means over polarisations. The film is free-standing and has that mean ε, and the sunlight is AM1.5G. The sphere is far smaller than the wavelength, and a value for a range is a mean over photon energy. The dip is the lowest clear local minimum from 390 to 750 nm, and its place is only rough.", "r²SCAN puts the filled d bands of Cu too high, so any transitions from them begin too low, in a true metal by some tenths of an eV.", "The lowest plasmon is taken as the first energy at which ε₁ rises through zero with an ε₂ under 2, or under 5 if that zero is sharp. The strongest peak of energy loss can lie far higher. Over 8 eV ε₁ often grazes zero, so the plasmon can be many eV wide, and another zero could have counted. Its energy hasn't been tested against measurement."], "structure": {"origin_choice": 2, "cell": {"a": 4.576, "c": 10.684}, "sites": [["Sr", "2c", 0.25, 0.25, 0.2422], ["Rh", "2c", 0.25, 0.25, 0.6199], ["Cu", "2a", 0.75, 0.25, 0], ["Sb", "2b", 0.75, 0.25, 0.5], ["Sb", "2c", 0.25, 0.25, 0.8671]], "relaxed_in": "r²SCAN", "starting_structure": "a calculated one from the Open Quantum Materials Database"}, "values": {"unscreened_plasma_energy_of_free_electrons_eV": 4.36, "least_unscreened_plasma_energy_over_polarisations_eV": 2.82, "polarisation_of_plasmon_and_onset": "across c", "lowest_plasmon_eV": 14.3, "interband_onset_eV": null, "reflectance_percent": {"450 nm": 29, "550 nm": 31, "633 nm": 49, "650 nm": 50}, "permittivity_at_633_nm": {"ε1": -3.1, "ε2": 7.9}, "dip_in_reflectance": {"wavelength_nm": 510, "reflectance_percent": 25}, "interband_ε2": {"0.5 eV": 50, "0.75 eV": 32, "1 eV": 24, "1.25 eV": 13, "1.5 eV": 12, "2 eV": 7.3, "3 eV": 8.7, "5 eV": 7.9}, "plasmonic_quality_−ε1/ε2_at_633_nm": 0.39, "colour_CIELAB": {"L*": 65, "a*": 16, "b*": 8, "C*": 18}, "sunlight_absorbed_by_an_opaque_piece_percent": 46, "daylight_through_a_10_nm_film_percent": 57, "width_of_hyperbolic_range_eV": 0.0, "absorption_of_a_small_sphere_in_water_um2_per_um3": {"400 to 700 nm": 22, "700 to 1350 nm": 9.3}, "mean_interband_ε2_from_800_to_2500_nm": 24}, "ground_state": {"method": "r²SCAN", "program": "dft", "energy_above_hull_meV_per_atom": 47, "magnetic_order": "none"}, "notes_on_the_results": {"notes": ["The free electrons' plasma energy is 4.36 eV (5.0 across c and 2.8 along c). The plasmon is given for light polarised across c, where the crystal conducts best. That polarisation's ε₁ first rises through zero at 2.16 eV, but with an ε₂ of 5.8 that is too damped to count as a plasmon. The lowest zero that is sharp, or has little loss, is the plasmon at 14.30 eV.", "Up to 8 eV, the mean ε₂ of the transitions between bands has a local peak of 11 at 3.3 eV. For light polarised across c, the ε₂ of the transitions between bands is already over 1 at 0.3 eV, the lowest energy that is looked at, so no onset is given. A clear window, in which it stays under 1 just above the plasmon, is looked for only where the plasmon lies under 5 eV.", "At 633 nm, by axis, ε is −1.7 + 7.8i across c and −5.8 + 8.0i along c. Depending on the polarisation, it reflects 44% across c and 59% along c, a contrast of 15 points.", "Between 0.5 and 5 eV, a small sphere of it in water absorbs with its most prominent peak at 2.16 eV, where its cross-section for each volume is 34 μm² per μm³ and ε is −3.2 + 5.3i for the polarisation that absorbs most. By 5 eV that cross-section has risen further, to 53. The sphere's plasmon needs ε₁ near −3.5 and a small ε₂.", "From 5.85 eV to 6.64 eV, ε₁ is negative for one polarisation and positive for another, and that is the widest of several such stretches. But to count as hyperbolic it has to be larger in size than ε₂ in both, and no such range is 0.05 eV wide. Within that stretch it comes nearest at 6.34 eV, where ε is −1.5 + 6.8i across c and 1.2 + 5.5i along c."]}, "run_times": {"this_property": ["r²SCAN single point with independent-particle optics (10 atoms, 256 k-points, 128-point k-mesh for the optics, 162 bands, k·p interpolation between the k-points): 1.9 min on 4 vCPUs (AMD EPYC)."]}}